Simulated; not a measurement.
{"formula": "HfNiPt", "space_group": "P4/nmm", "property": "Bader charges", "method": {"name": "r²SCAN, with Bader's analysis of the density", "program": "our DFT code", "known_error": "In our tests on over 100 crystals, our DFT code's and VASP's mean charges of an element differed by 0.01 e in the median, and by about 0.3 e at most, in perchlorates, where our DFT code's match a calculation with all the electrons."}, "notes": ["A Bader charge is not an oxidation state: in a salt it's usually smaller, and in an alloy it also counts how the atoms share the space.", "Our own script averages the atoms' charges, and gives any maximum of the density on a bond between two like atoms of a non-metal or metalloid to those atoms.", "Electrons between the atoms, as in an electride, count as an atom's unless the density has a maximum there.", "The values leave out spin–orbit coupling."], "structure": {"origin_choice": 2, "cell": {"a": 3.834, "c": 6.551}, "sites": [["Hf", "2c", 0.25, 0.25, 0.3314], ["Ni", "2a", 0.75, 0.25, 0], ["Pt", "2c", 0.25, 0.25, 0.7413]], "relaxed_in": "r²SCAN", "starting_structure": "a calculated one from the Alexandria database"}, "values": {"mean_charges_e": {"Hf": 1.88, "Ni": -0.16, "Pt": -1.72}, "mean_basin_volumes_Å3": {"Hf": 12.9, "Ni": 12.3, "Pt": 22.9}}, "ground_state": {"method": "r²SCAN", "program": "our DFT code", "energy_above_hull_meV_per_atom": 83, "magnetic_order": "none"}, "run_times": {"this_property": ["Our DFT code, r²SCAN single point with Bader charges (6 atoms, 968 k-points): 31 s on 4 vCPUs (Intel Xeon)."]}}